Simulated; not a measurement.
{"formula": "Ga2VBr8", "space_group": "C2/m", "property": "effective masses", "method": {"name": "r²SCAN+U+rVV10 without spin–orbit coupling or phonons, as the bare bands' conductivity masses, averaged over each edge's carriers at 300 K", "program": "The DFT code and BoltzTraP2 26.3.1"}, "notes": ["A carrier's mass is the harmonic mean over directions.", "The distance to the next band is the least at one k-point, among the states within 0.1 eV of the edge.", "The moments are held in their order, which a real crystal may have lost at 300 K. Another order, even of nearly the same energy, can halve or double a heavy mass.", "Values are capped at 50 mₑ. A heavier mass is only rough, and the interpolation's noise can make it far too light.", "These masses can depend strongly on the U, and with the same U two codes differed by a quarter in one of our tests. Real carriers in such a crystal may hop as small polarons, which are left out.", "The remaining notes are on the crystal's structure and ground state.", "In our tests on five chlorides and bromides, the gap in r²SCAN with a U was up to 1.5 eV too narrow.", "r²SCAN+U+rVV10 can choose the wrong magnetic order, or give one to a crystal that really has none."], "caution": "Some of these results are doubtful; see the notes after them.", "values": {"electron_mass_mₑ": 0.55, "electron_masses_by_direction_mₑ": {"at 4° from the normal to the bc plane": 0.38, "along b": 0.57, "at 4° from c": 0.91}, "electron_density_of_states_mass_mₑ": 0.55, "effective_density_of_conduction_states_at_300_K_per_cm3": 1e+19, "distance_to_the_next_conduction_band_of_its_spin_eV": 0.6, "hole_mass_mₑ": 47, "hole_masses_by_direction_mₑ": {"along b": 23, "at 20° from [101]": "over 50", "at 19° from [10−1]": "over 50"}, "hole_density_of_states_mass_mₑ": 11, "effective_density_of_valence_states_at_300_K_per_cm3": 9.7e+20, "distance_to_the_next_valence_band_of_its_spin_eV": 0.05}, "structure": {"cell": {"a": 13.264, "b": 7.996, "c": 6.276, "beta": 93.39}, "sites": [["Ga", "4i", 0.1759, 0, 0.6195], ["V", "2a", 0, 0, 0], ["Br", "4i", 0.1725, 0, 0.2434], ["Br", "4i", 0.3425, 0, 0.7354], ["Br", "8j", 0.0837, 0.226, 0.7578]], "relaxed_in": "r²SCAN+U+rVV10 (U = 1 eV on V)", "starting_structure": "a calculated one from the Open Quantum Materials Database"}, "ground_state": {"method": "r²SCAN+U+rVV10", "program": "dft", "energy_above_hull_meV_per_atom": 0, "magnetic_order": "antiferromagnetic"}, "notes_on_the_results": {"notes": ["Holes: 22.6 mₑ along b, 86 at 20° from [101] and 140 at 19° from [10−1], with a harmonic mean of 47.5. Their density-of-states mass, with all bands and valleys, is 11.4 mₑ. At the edge's own wavevector, the next band of its spin lies 0.10 eV lower. Among the states within 0.1 eV of the edge, that vertical distance falls to about 0.05 eV.", "The magnetic cell is twice as large as the crystal's primitive cell. That folds the bands, so the next band can be the same one, brought from another wavevector.", "The remaining notes are on the crystal's structure and ground state.", "The crystal's relaxation moved far from the starting structure."], "on_the_method": {"known_error": "We have no test on magnets or on bands as narrow as its holes', whose masses depend strongly on the functional and the U, and whose real carriers often hop as small polarons."}}, "run_times": {"this_property": ["r²SCAN+U+rVV10 single point with band energies, 6 runs (22 atoms, 72 k-points, spin-polarised): from 52 s (bands at 32 k-points) to 3.5 min (bands at 320 k-points) on 16 vCPUs (Intel Xeon), summing to 11 min.", "BoltzTraP2, band interpolation and Boltzmann transport (22 atoms, 8 bands, 457 irreducible k-points): 11 s on 4 vCPUs (AMD EPYC).", "Together these used 2.8 vCPU-hours."]}}